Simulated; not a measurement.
{"material": "amorphous Si₇₁Ba₂₉ oxide", "family": "silicate glasses and oxynitrides", "design": {"base": "Si", "second": "Ba", "second_percent": 29, "third": null, "third_percent": 0, "fourth": null, "fourth_percent": 0, "nitrogen": 0}, "nominal_atomic_percent": {"Ba": 10.7, "O": 63.1, "Si": 26.2}, "method": "The learned potential PET-MAD-S 1.6 cooled 6 melts of about 99 atoms (starting temperature 3900 to 4400 K) at 86 to 97 K/ps, with its pressure corrected to DFT's, to 45% of their starting temperature, and then to 300 K in a few ps. r²SCAN+rVV10 then relaxed each glass's atoms and volume at 0 K. Springs kept the hot anions from pairing. So fast a quench leaves more disorder than a real glass has, and the composition may really crystallise or unmix. VASP then calculated the cells in r²SCAN+rVV10 at one k-point, without spin. A cell counts as relaxed if no force is over 0.15 eV/Å. A learned potential proposes how the ions follow a strain or a field, and directions in which it slides are pinned. That can leave one cell's modulus a fifth too high. The moduli are Voigt's averages, an upper bound. Neighbours are counted within 1.32 times the cation's usual distance to its three nearest anions, and their means are over the cations. The mean bond length averages each kind of bond's median. The formation energy is from the elements' crystals and molecules, whose runs had their own cutoff and k-meshes, with no correction. The electrons' responses are plain r²SCAN's. The spectrum is of independent electrons on a finer mesh, with the empty bands raised by HSE06's shift. Tauc's line is fitted where α is 30,000 to 200,000 per cm, and no gap is given where it ends well below the cells' lowest transitions. The index is at 633 nm, from ε∞ in a finite field, with that spectrum's dispersion.", "check_against_measurements": {"summary": "Against measurements on dense films and bulk glasses of oxides and oxynitrides, this method's mean error, and its root-mean-square error in a change, were: density 1% low and 5% (45 cases); Young's modulus 18% low and 21% (29 cases); index 1% high and 3% (34 cases); dielectric constant κ 3% low and 37% (76 cases); Tauc gap 13% low and 23% (31 cases, and 1 with no value). Over amorphous materials of all sorts, they were 1% high and 2% for 50 bond lengths, and 1% high and 13% for 53 coordination numbers. No formation energy or thermal conductivity was compared.", "properties": {"density": {"bar": "met", "least_change_taken_as_resolved": "12%"}, "Young's modulus": {"bar": "missed, with an error in a change of 21% (23% among films), against a bar of 11% and 64% for predicting no change", "least_change_taken_as_resolved": "26%"}, "refractive index": {"bar": "missed, with an error in a change of 4.1% among films, against a bar of 3.5% and 19% for predicting no change", "least_change_taken_as_resolved": "7%"}, "dielectric constant κ": {"bar": "missed, with an error in a change of 37% (45% among films), against a bar of 15% and 90% for predicting no change", "least_change_taken_as_resolved": "45%"}, "Tauc gap": {"bar": "missed, with an error in a change of 23%, against a bar of 9% and 39% for predicting no change", "least_change_taken_as_resolved": "26%"}, "mean bond length": {"bar": "missed, with an error in a change of 2.7% among films, against a bar of 2% and 22% for predicting no change", "least_change_taken_as_resolved": "4%"}, "mean coordination number": {"bar": "missed, with an error in a change of 13% (15% among films), against a bar of 10% and 69% for predicting no change", "least_change_taken_as_resolved": "17%"}}}, "density_g_per_cm3": {"mean": 3.463, "standard_error": 0.027, "cells": 6}, "youngs_modulus_gpa": {"mean": 54.305, "standard_error": 3.245, "cells": 6}, "refractive_index": {"mean": 1.6, "standard_error": 0.003, "cells": 4}, "static_dielectric_constant": {"mean": 7.498, "standard_error": 0.238, "cells": 4}, "tauc_gap_ev": {"mean": 6.213, "standard_error": 0.222, "cells": 4}, "mean_coordination": {"mean": 4.968, "standard_error": 0.026, "cells": 6}, "mean_bond_length_angstrom": {"mean": 2.138, "standard_error": 0.011, "cells": 6}, "formation_energy_ev_per_atom": {"mean": -3.102, "standard_error": 0.008, "cells": 6}, "reuss_lower_bound_on_youngs_modulus_gpa": 45.225, "neighbours": {"Ba": {"O": {"number": 7.281, "median_distance_angstrom": 2.824}}, "O": {"Ba": {"number": 1.239, "median_distance_angstrom": 2.824}, "Si": {"number": 1.668, "median_distance_angstrom": 1.629}}, "Si": {"O": {"number": 4.019, "median_distance_angstrom": 1.629}}}, "spectrum": {"note": "Near and below the gap it includes the defect states that so fast a quench leaves.", "photon_energy_ev": [5.2, 5.7, 6.2, 6.7, 7.2, 7.7, 8.2, 8.7, 9.2], "epsilon_2": [0.006, 0.016, 0.055, 0.122, 0.243, 0.479, 0.833, 1.232, 1.618]}, "notes_on_the_results": {"remarks": ["HSE06's highest filled and lowest empty levels at Γ, which may be a defect's, lie 4.25, 5.38, 5.59, 5.51 eV apart in the cells. It puts the six levels on each side of the gap 1.06 eV further apart, on average, than r²SCAN does.", "Tauc's line is fitted to the cells' mean r²SCAN spectrum of independent electrons, raised by that much, where α is 30,000 to 200,000 cm⁻¹. α first reaches 10,000 cm⁻¹ at 6.25 eV and 100,000 cm⁻¹ at 7.75 eV.", "The cells' own indices are 1.602, 1.595, 1.595, 1.607, and those cells' mean density is 3.457 g/cm³."]}, "run_times": ["melt and quench on the learned potential PET-MAD-S 1.6 (with VASP's single points, to correct its pressure), 6 runs (98 to 100 atoms): 3,159 to 8,072 s each on 4 vCPUs (AMD EPYC, Intel Xeon).", "r²SCAN+rVV10 relaxation in VASP, 6 runs (98 to 100 atoms): 352 to 907 s each on 16 vCPUs (AMD EPYC, Intel Xeon).", "r²SCAN response to a field in VASP, 4 runs (98 to 100 atoms): 1,068 to 2,280 s each on 16 vCPUs (AMD EPYC).", "r²SCAN+rVV10 force constants in VASP, 4 runs (98 to 100 atoms): 402 to 1,012 s each on 16 vCPUs (AMD EPYC, Intel Xeon).", "r²SCAN+rVV10 elastic constants in VASP, 6 runs (98 to 100 atoms): 745 to 1,351 s each on 16 vCPUs (AMD EPYC, Intel Xeon).", "HSE06 levels in VASP, 4 runs (98 to 100 atoms): 224 to 255 s each on 16 vCPUs (AMD EPYC).", "r²SCAN optical spectrum in VASP, 4 runs (98 to 100 atoms): 667 to 1,418 s each on 16 vCPUs (AMD EPYC)."]}